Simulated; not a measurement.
{"formula": "SrPtF5", "space_group": "C2/c", "property": "relaxed structure and formation energy", "method": {"name": "r²SCAN", "program": "our DFT code", "known_error": "On oxides and halides in our tests, it missed measured formation enthalpies by 0.07 eV per atom and volumes by 1% on average. Its competing phases and elements may have used any of our builds. Put on one zero, their energies agreed within 0.13 meV per atom in nine of ten, but about one magnetic run in fifty ended in another state."}, "notes": ["A learned potential took the relaxation's first steps, and DFT finished it. No distortion of lower symmetry was looked for, except any that an order of spins or orbitals brings, so the crystal may be unstable against one.", "The values with spin–orbit coupling rest on a further run, with no atom moved. All the others leave it out. In our tests on six compounds, our DFT code and VASP differed by 0.01 eV per atom on average in the coupling's effect on the formation energy.", "The hull is built from a list of measured and predicted phases of these elements, in the same method. Most of those were relaxed by a learned potential and then loosely by DFT, which in a few left the potential's cell as it was.", "In our tests the cohesive energies of 22 transition metals missed by 0.4 eV per atom on average, and a compound carries its elements' errors in proportion.", "A label such as F1 counts that element's sites, in the structure's order.", "The formation energy is relative to fcc Sr (ferromagnetic in r²SCAN, unlike the real metal; the moments lower that metal by about 8 meV per Sr atom), fcc Pt and F₂ molecules.", "Our list of phases has no other structure of this formula, so none was compared."], "caution": "Some of these results are doubtful; see the notes after them.", "values": {"formation_energy_eV_per_atom": -2.581, "energy_above_hull_meV_per_atom": 131, "cohesive_energy_eV_per_atom": 4.28, "band_gap_eV": 0.0, "states_at_fermi_level_per_eV_per_atom": 0.12, "unenhanced_sommerfeld_coefficient_mJ_per_K2_per_mol_of_atoms": 0.29, "density_g_per_cm3": 5.16, "volume_Å3_per_atom": 17.35, "magnetic_order": "none", "formation_energy_with_spin_orbit_eV_per_atom": -2.594, "band_gap_with_spin_orbit_eV": 0.0, "states_at_fermi_level_with_spin_orbit_per_eV_per_atom": 0.13, "dimensions_of_bonding": 3, "is_polar": false, "nearest_neighbours_Å": {"Pt–F": 1.96, "Sr–F": 2.36}, "neighbours": {"Sr": "7 F at 2.36 to 2.57 Å [distorted SrF₇ pentagonal bipyramid]", "Pt": "6 F (2 at 1.96, 2 at 1.98 and 2 at 2.21 Å)", "F1": "2 Pt at 2.21 Å (158° apart) and 1 Sr at 2.54 Å", "F2": "1 Pt at 1.98 Å and 2 Sr at 2.52 and 2.57 Å", "F3": "1 Pt at 1.96 Å and 1 Sr at 2.36 Å"}, "shortest_distances_of_other_pairs_Å": {"Sr–Pt": 3.66}, "lowest_mixture_of_other_formulas": [{"formula": "SrPtF6", "space_group": "R-3", "share_of_atoms": 0.857, "formation_energy_eV_per_atom": -2.634, "structure_is_from": "our own calculations"}, {"formula": "SrF2", "space_group": "Fm-3m", "share_of_atoms": 0.107, "formation_energy_eV_per_atom": -4.24, "structure_is_from": "the Materials Project"}, {"formula": "Pt", "share_of_atoms": 0.036}], "energy_above_that_mixture_meV_per_atom": 131}, "structure": {"cell": {"a": 9.654, "b": 6.5, "c": 8.668, "beta": 116.71}, "sites": [["Sr", "4e", 0, 0.4541, 0.25], ["Pt", "4a", 0, 0, 0], ["F", "4e", 0, 0.064, 0.25], ["F", "8f", 0.0073, 0.3029, 0.9797], ["F", "8f", 0.2273, 0.0136, 0.6148]], "relaxed_in": "r²SCAN", "before_relaxation": {"source": "a calculated one from the Alexandria database", "space_group": "C2/c", "cell": {"a": 9.39, "b": 6.443, "c": 8.786, "beta": 113.42}, "sites": [["Sr", "4e", 0, 0.4567, 0.25], ["Pt", "4a", 0, 0, 0], ["F", "4e", 0, 0.0621, 0.25], ["F", "8f", 0.0367, 0.3052, 0.9918], ["F", "8f", 0.2256, 0.0559, 0.6163]]}}, "notes_on_the_results": {"notes": ["The states at the Fermi level are averaged over about 0.1 eV. Its bands overlap so little that this average may be what gives it most of them, so they and the Sommerfeld coefficient are only rough.", "Through its 7 F, Sr shares edges with 2 Sr and 2 Pt, and corners with 4 Pt. Through its 6 F, Pt shares edges with 2 Sr, and corners with 4 Sr and 2 Pt (Pt–F–Pt 158°).", "No moments survive from a start with parallel spins.", "It has no gap, as the valence and conduction bands overlap, by at least 0.06 eV.", "With spin–orbit coupling it has no gap, as the valence and conduction bands overlap by at least 0.06 eV. Without it there is none, as they overlap by at least 0.06 eV. The two overlaps come from different k-points, so a change in them needn't all be the coupling's.", "Its bands, in r²SCAN, touch or overlap only slightly, and that functional can close a real gap."]}, "run_times": {"relaxation_and_ground_state": ["The learned potential PET-MAD, first guess at the structure, which DFT may not use (14 atoms): 10 s on 4 vCPUs (Intel Xeon).", "Our DFT code, r²SCAN single point (14 atoms, 48 k-points, spin-polarised): 16 s on 4 vCPUs (AMD EPYC).", "Our DFT code, r²SCAN single point (14 atoms, 189 k-points): 8 s on 16 vCPUs (AMD EPYC).", "Our DFT code, r²SCAN relaxation (14 atoms, 48 k-points, 7 steps): 10 s on 16 vCPUs (AMD EPYC).", "Our DFT code, r²SCAN single point with band energies, 2 runs (14 atoms, 96 k-points): 5 s (bands at 62 k-points) and 15 s (bands at 170 k-points) on 16 vCPUs (AMD EPYC).", "Our DFT code, r²SCAN single point with density of states (14 atoms, 75 k-points, 600-point k-mesh for the density of states): 14 s on 16 vCPUs (Intel Xeon).", "Our DFT code, r²SCAN+SOC single point with density of states (14 atoms, 75 k-points, 600-point k-mesh for the density of states): 3.0 min on 16 vCPUs (Intel Xeon).", "Our DFT code, r²SCAN+SOC single point with band energies (14 atoms, 75 k-points, bands at 11 k-points): 13 s on 16 vCPUs (AMD EPYC).", "Together these used 67 vCPU-minutes."]}}